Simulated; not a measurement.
{"formula": "Cu2ZnSiTe4", "space_group": "I-42m", "property": "point defect", "of": {"defect": "Cu vacancy"}, "method": {"name": "r²SCAN+rVV10 supercell at one k-point, searched from several starting structures in PBEsol, corrected for its size, and set against HSE06's band edges, with the energies of the states that are stable or nearly so from a larger supercell of 128 atoms", "program": "VASP 6.6.1, with our DFT code for the band edges and the permittivity, and pydefect 0.10.1 for the correction", "known_error": "This sort of defect wasn't checked systematically, but donors' levels deeper than 0.1 eV were 0.4 eV from measured ones on average, and anion vacancies' 0.6 eV; formation energies were 0.5 eV off for Schottky and Frenkel pairs, nearly all in halides, and a like calculation of neutral oxygen vacancies was 0.8 eV off; those tests had no larger supercell."}, "notes": ["Charges from +1 to −1 were calculated, in a supercell of 48 atoms whose images lie 11.1 Å apart. There, at one mean-value k-point, away from Γ, VASP relaxed six defect structures with PBEsol, and then, with r²SCAN+rVV10, the best at each charge that the defect held. A relaxation stops, often at its first step in the second functional, once it is predicted to gain under 4 meV more in the first or 8 meV in the second, and that gain is counted. One that runs out of steps may have up to 50 meV left. The size correction (after Kumagai and Oba) uses a static permittivity of 12.6 to 12.7 by axis.", "The remaining notes are on the crystal's structure and ground state.", "r²SCAN+rVV10 puts Cu's and Ag's filled d levels too high, so such a compound's gap is typically 0.6 to 1.1 eV too narrow, and can close.", "With spin–orbit coupling a gap in r²SCAN+rVV10 is usually too narrow, so it needn't be nearer the real one than the gap without."], "values": {"host_band_gap_eV": 1.03, "stable_charges": [0, -1], "transition_levels": [{"charges": "0/-1", "above_valence_band_eV": 0.04, "below_conduction_band_eV": 0.99, "kind": "shallow acceptor"}], "formation_energy_with_fermi_level_at_valence_band_top_eV": {"0": 0.41, "-1": 0.45}, "formation_energy_with_fermi_level_in_mid_gap_eV": -0.07, "growth_for_these_energies": {"favours_the_defect": "most", "chemical_potentials_from_elements_at_0_K_eV": {"Cu": -0.1}, "in_equilibrium_with": ["the phases into which the crystal would decompose, in its place", "solid Si₂Te₃ from our own calculations", "solid ZnTe from the Materials Project", "solid Cu₃SiTe₄ from Alexandria"]}}, "structure": {"cell": {"a": 5.947, "c": 11.842}, "sites": [["Cu", "4d", 0, 0.5, 0.25], ["Zn", "2a", 0, 0, 0], ["Si", "2b", 0, 0, 0.5], ["Te", "8i", 0.2422, 0.2422, 0.3703]], "relaxed_in": "r²SCAN+rVV10", "starting_structure": "a calculated one from the Materials Project"}, "ground_state": {"method": "r²SCAN+rVV10", "program": "our DFT code", "energy_above_hull_meV_per_atom": 11, "magnetic_order": "none"}, "notes_on_the_results": {"notes": ["Aligned by the mean electrostatic potential, HSE06's valence-band top lies 0.42 eV below r²SCAN+rVV10's, and its conduction-band bottom 0.11 eV above r²SCAN+rVV10's, whose gap is 0.50 eV with the supercell's settings. These values leave out spin–orbit coupling, which narrows the ground state's gap by 0.17 eV. Unless it is said below, a deep level stays put while those edges move, so its depth changes by that edge's shift.", "With r²SCAN+rVV10, VASP also relaxed the states that are stable or nearly so in a larger supercell, of 128 atoms whose images lie 16.8 Å apart, and corrected them likewise. That changed their energies by 0.00 eV at −1. The results include those changes, while the structures and any other state's energy are the first cell's. Counting from the valence-band top, the first cell alone gave (0/−1) shallow, about 0.039 eV from the valence-band top by a hydrogen-like model.", "The level (0/−1) is shallow: no deeper state of its hole was found by a search that began in PBEsol, and a hydrogen-like model with a calculated band mass of 0.46 free-electron masses binds it by roughly 0.039 eV.", "At a charge of −1, its 4 nearest Te (at first 2.54 Å away) move about 0.15 Å inwards.", "These energies put the crystal 11 meV per atom above its competing phases of other formulas, which is within the functional's error, so it is taken as level with them, which narrows the chemical potentials' range or fixes them.", "With the Fermi level less than 0.58 eV below the conduction-band bottom its energy is below zero, so it would form until it had pushed the Fermi level back."]}, "run_times": {"this_property": ["Our DFT code, r²SCAN single point, 2 runs (8 atoms): 11 s (200 k-points) and 14 s (75 k-points) on 4 vCPUs (Intel Xeon).", "Our DFT code, r²SCAN single point with band energies, 3 runs (8 atoms): from 9 s (5×5×5 k-mesh, bands at 4 k-points) to 24 s (147 k-points, bands at 70 k-points) on 4 vCPUs (Intel Xeon 6975P-C), summing to 44 s.", "Our DFT code, HSE06 single point with band energies (8 atoms, 75 k-points, bands at 3 k-points): 61 s on 16 vCPUs (AMD EPYC).", "Our DFT code, r²SCAN DFPT Γ-point phonons, permittivity and Born charges with their ground state (8 atoms, 200 k-points, further k-points of its own for the field's response): 5.5 min on 4 vCPUs (Intel Xeon Platinum 8488C).", "pydefect, finite-size charge corrections, 6 runs: 2 to 3 s each on 4 vCPUs (Intel Xeon), summing to 13 s.", "Its runs, timed or not, include those on the perfect crystal, and any on an element, but not those behind its hull of competing phases."]}}